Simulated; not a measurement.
{"reaction": "Zr(NMe2)3(OMe) → Zr(NMe2)3 + OMe", "what": "Loss of OMe from tris(dimethylamido)(methoxo)zirconium as a radical, in the gas", "ligands": {"NMe2": "dimethylamido", "OMe": "methoxo"}, "about": "Each species is calculated as one uncharged molecule in vacuum, in its lowest form found, whatever its form in a real solid, liquid or vapour. Molecules are chosen to fill series, and some have never been made.", "series": ["Loss of OMe from M(NMe2)3(OMe) as a radical, in the gas", "Loss of X from Zr(NMe2)3X as a radical, in the gas", "Loss of OMe from Zr(OMe)Z3 as a radical, in the gas", "Loss of OMe from Zr(OMe)ₙ(NMe2)₄₋ₙ as a radical, in the gas"], "method": {"program": "The DFT code, in Gaussian basis sets, with all electrons and scalar relativity (X2C).", "structures": "Shapes, conformers and spins were searched with the learned potential OrbMol-v2. The lowest few of each spin were then relaxed in PBE0-D3(BJ), which also gave the harmonic vibrations. That used x2c-TZVPPall on C and H, and the energies' basis on other atoms.", "energies": "Single points on those structures, each with a search for lower electronic states, in x2c-TZVPPall (quadruple zeta from K on) with added diffuse functions, and with no counterpoise correction. Open shells are unrestricted, and so is a singlet where that lowers it. Each species has the spin that is lowest in ωB97M-V, which is the main method. ωB97M(2) is a double hybrid. Its second-order term can fail badly for a partly filled d shell, above all in the first row.", "CCSD(T)": "On restricted Hartree–Fock orbitals, in x2c-TZVPPall, plus MP2's change on going to x2c-QZVPPall with added diffuse functions. Hf to Hg instead have cc-pwCVTZ-PP and cc-pwCVQZ-PP, with core potentials. The valence is correlated, with any shells just under it, and the rest is frozen. It isn't extrapolated to a complete basis.", "thermal_terms": "An ideal gas at 1 bar, of rigid rotors with PBE0-D3(BJ)'s unscaled harmonic vibrations. The entropy of modes under about 100 cm⁻¹ is damped by Grimme's formula. Only one conformer counts, so entropies and free energies of floppy molecules are rough. All the methods share these terms, and the spin–orbit shift.", "charges_and_bond_orders": "Intrinsic charges and spin populations come from the DFT code's own form of intrinsic atomic orbitals, and bond orders are Wiberg–Mayer indices in similar orbitals.", "spin_orbit_coupling": "Its shift is that of self-consistent two-component PBE0, in a triple-zeta basis with spin–orbit core potentials on heavy atoms. A light degenerate radical has its first-order lowering instead, and a free F, Cl or Br atom has its hydride's shift plus that lowering (an atom's from the DFT code's built-in PBE atom)."}, "check_against_measurements": "This reaction counts as unchecked, as the check had too few cases like it. On 30 measured transition metals' bond enthalpies (nearly all to F, Cl or methyl, and none of them to Zr or Hf), ωB97M-V is off by a mean of 18 kJ/mol (4.8%), and passes the marks that were set beforehand.", "check_of_the_search": "Of 139 random reactions that were searched again, with 2.5 times the effort and other random starts, 0 of 263 species and 2 of 32 saddles came out over 4 kJ/mol lower. The largest fall in a barrier was 41 kJ/mol (13%). The reaction enthalpies moved by a mean of 0.1 kJ/mol (0.04%). That leaves out 1 whose repeat hadn't ended.", "products_less_reactants": {"enthalpy_at_298_K_kJ_per_mol": {"ωB97M-V": 479.6, "PBE0-D3(BJ)": 456.9, "r²SCAN-D4": 453.1, "ωB97M(2)": 482.6, "CCSD(T)": 483.9}, "agreement": "The 5 values agree on its sign. They span 31 kJ/mol, or 6% of ωB97M-V's.", "its_parts_kJ_per_mol": {"ωB97M-V electronic energy": 492.3, "spin–orbit shift": -0.8, "PBE0-D3(BJ) zero-point energy": -11.7, "heating to 298 K": -0.2}, "PBE0-D3(BJ)_entropy_at_298_K_J_per_mol_K": 153, "ωB97M-V_Gibbs_energy_at_1_bar_kJ_per_mol": {"298 K": 434, "500 K": 400, "700 K": 365}, "D3(BJ)_dispersion's_part_of_PBE0's_value_kJ_per_mol": 10.9}, "the_broken_bond_in_PBE0-D3(BJ)": {"ligand": "OMe", "distances_Å": {"Zr–O": 1.944}, "bond_order": 0.92, "relaxed_force_constant_N_per_m": 343, "ligand's_intrinsic_charge_e": -0.42, "ligand's_Bader_charge_e": -0.68, "electronic_energy_to_part_the_unrelaxed_fragments_kJ_per_mol": 499, "their_relaxation_afterwards_kJ_per_mol": {"the rest": -25, "the ligand": -5}}, "ceilings_on_the_rate": {"method": "A rough ceiling, as no path was searched: the equilibrium constant, times the rate at which the two products would rejoin if every collision of hard spheres 5 Å across did so, and at most kT/h. A barrier to rejoining, a change of spin or the need to line up makes the real rate lower, perhaps by powers of ten. It's the forward rate alone, in the high-pressure limit, so a small molecule at a reactor's pressure can be far slower, and a surface far faster. The rates aren't checked against measurements, and an error of 10 kJ/mol changes one 8-fold at 300 °C. The methods share their entropies, whose error can be tenfold too, and isn't in the spread.", "200 °C": {"log10_of_the_rate_per_s": {"ωB97M-V": -34.8, "PBE0-D3(BJ)": -32.3, "r²SCAN-D4": -31.8, "ωB97M(2)": -35.1, "CCSD(T)": -35.2}, "spread_across_methods_in_powers_of_ten": 3.4, "in_ωB97M-V": {"set_by": "the products' parting", "ΔH_kJ_per_mol": 478, "log10_of_the_prefactor_of_exp(−ΔH/RT)_per_s": 18.0}}, "300 °C": {"log10_of_the_rate_per_s": {"ωB97M-V": -25.4, "PBE0-D3(BJ)": -23.4, "r²SCAN-D4": -23.0, "ωB97M(2)": -25.7, "CCSD(T)": -25.8}, "spread_across_methods_in_powers_of_ten": 2.8, "in_ωB97M-V": {"set_by": "the products' parting", "ΔH_kJ_per_mol": 477, "log10_of_the_prefactor_of_exp(−ΔH/RT)_per_s": 18.0}}, "400 °C": {"log10_of_the_rate_per_s": {"ωB97M-V": -18.9, "PBE0-D3(BJ)": -17.1, "r²SCAN-D4": -16.8, "ωB97M(2)": -19.1, "CCSD(T)": -19.2}, "spread_across_methods_in_powers_of_ten": 2.4, "in_ωB97M-V": {"set_by": "the products' parting", "ΔH_kJ_per_mol": 476, "log10_of_the_prefactor_of_exp(−ΔH/RT)_per_s": 18.0}}}, "species": [{"species": "Zr(NMe2)3(OMe)", "name": "tris(dimethylamido)(methoxo)zirconium", "formula": "C7H21N3OZr", "spin": "singlet", "starts_relaxed": {"by the learned potential": 32, "by DFT, until clearly higher": 2}, "in_PBE0-D3(BJ)": {"bonds_to_the_centre": [{"ligand": "NMe2", "count": 3, "distances_Å": {"Zr–N": 2.045}, "bond_order": 0.95, "relaxed_force_constant_N_per_m": 281, "ligand's_intrinsic_charge_e": -0.34}, {"ligand": "OMe", "count": 1, "distances_Å": {"Zr–O": 1.944}, "bond_order": 0.92, "relaxed_force_constant_N_per_m": 343, "ligand's_intrinsic_charge_e": -0.42}], "angles_degrees": {"N–Zr–N": [107], "N–Zr–O": [111, 112]}, "centre's_charge_e": {"intrinsic": 1.44, "Bader": 2.45}, "dipole_moment_D": 0.32, "highest_filled_level_eV": -5.88, "orbital_gap_eV": 5.57, "zero_point_energy_kJ_per_mol": 746.6, "entropy_at_298_K_J_per_mol_K": 607, "strongest_harmonic_infrared_bands_[cm⁻¹,km/mol]": [[541, 206], [985, 407], [1223, 580], [2963, 719], [2996, 427]], "atoms_Å": "Zr 0.000 0.000 0.000; C 2.963 0.498 -1.027; N 1.987 0.484 0.030; C 2.565 0.777 1.318; H 2.494 0.256 -1.983; H 3.438 1.486 -1.127; H 3.770 -0.229 -0.852; H 3.007 1.784 1.348; H 1.806 0.737 2.108; H 3.355 0.063 1.592; C 0.012 -2.039 -2.183; N -0.431 -0.703 -1.872; C -1.199 -0.115 -2.937; H 0.674 -2.057 -3.061; H 0.576 -2.471 -1.348; H -0.829 -2.718 -2.391; H -2.092 -0.713 -3.176; H -1.530 0.888 -2.661; H -0.611 -0.032 -3.863; C -2.468 1.601 0.515; N -1.054 1.734 0.260; C -0.609 3.100 0.324; H -2.777 0.549 0.482; H -3.071 2.137 -0.232; H -2.749 1.990 1.504; H -1.111 3.726 -0.429; H -0.814 3.553 1.305; H 0.466 3.160 0.144; C -0.743 -2.244 2.341; O -0.435 -1.310 1.369; H 0.133 -2.470 2.962; H -1.086 -3.183 1.891; H -1.537 -1.878 3.002"}}, {"species": "Zr(NMe2)3", "name": "tris(dimethylamido)zirconium", "formula": "C6H18N3Zr", "spin": "doublet", "⟨S²⟩_in_ωB97M-V": 0.752, "starts_relaxed": {"by the learned potential": 32, "by DFT, until clearly higher": 1}, "in_PBE0-D3(BJ)": {"bonds_to_the_centre": [{"ligand": "NMe2", "count": 3, "distances_Å": {"Zr–N": 2.038}, "bond_order": 1.01, "relaxed_force_constant_N_per_m": 280, "ligand's_intrinsic_charge_e": -0.32}], "angles_degrees": {"N–Zr–N": [120]}, "centre's_charge_e": {"intrinsic": 0.97, "Bader": 1.82}, "centre's_intrinsic_spin_population": 1.06, "dipole_moment_D": 0.15, "highest_filled_level_eV": -3.89, "orbital_gap_eV": 3.01, "zero_point_energy_kJ_per_mol": 639.4, "entropy_at_298_K_J_per_mol_K": 526, "strongest_harmonic_infrared_bands_[cm⁻¹,km/mol]": [[549, 135], [982, 383], [1288, 153], [2968, 727], [3006, 228]], "atoms_Å": "Zr 0.000 0.000 0.000; C 1.768 2.464 -0.883; N 0.737 1.900 -0.054; C 0.171 2.877 0.843; H 2.158 1.722 -1.584; H 1.389 3.305 -1.481; H 2.613 2.841 -0.289; H 0.935 3.313 1.503; H -0.584 2.424 1.495; H -0.311 3.705 0.303; C -2.217 -1.719 1.071; N -1.838 -0.353 0.808; C -2.877 0.574 1.168; H -1.401 -2.409 0.830; H -3.095 -2.025 0.484; H -2.457 -1.877 2.132; H -3.108 0.536 2.243; H -2.591 1.600 0.924; H -3.810 0.362 0.627; C 2.380 -1.300 -1.291; N 0.989 -1.499 -0.965; C 0.509 -2.780 -1.409; H 2.557 -1.315 -2.376; H 3.017 -2.074 -0.840; H 2.740 -0.338 -0.911; H -0.555 -2.899 -1.192; H 0.632 -2.901 -2.495; H 1.046 -3.610 -0.926"}}, {"species": "OMe", "name": "methoxyl radical", "formula": "CH3O", "smiles": "C[O]", "spin": "doublet", "⟨S²⟩_in_ωB97M-V": 0.754}], "run_times": ["search over shapes, conformers and spins, with the learned potential OrbMol-v2, 3 runs (5 to 33 atoms): 16 to 490 s each on 4 vCPUs (AMD EPYC).", "PBE0-D3(BJ) relaxations and vibrations, in the DFT code, 2 runs (28 to 33 atoms): 262 to 755 s each on 16 vCPUs (AMD EPYC).", "single points in four functionals, with PBE0's charges and bond orders, in the DFT code, 2 runs (28 to 33 atoms): 202 to 258 s each on 16 vCPUs (AMD EPYC).", "PBE0-D3(BJ) relaxations and vibrations, in the DFT code (5 atoms): 26 s on 4 vCPUs (AMD EPYC).", "single points in four functionals, with PBE0's charges and bond orders, in the DFT code (5 atoms): 17 s on 4 vCPUs (AMD EPYC).", "PBE0 single points without and with spin–orbit coupling, in the DFT code (33 atoms): 40 s on 16 vCPUs (AMD EPYC).", "CCSD(T) in a triple-zeta basis, and MP2 in a quadruple-zeta one, in the DFT code, 2 runs (28 to 33 atoms): 63 to 113 s each on one H200.", "PBE0 single points without and with spin–orbit coupling, in the DFT code (28 atoms): 133 s on 8 vCPUs (AMD EPYC).", "PBE0 single points without and with spin–orbit coupling, in the DFT code (5 atoms): 7 s on 4 vCPUs (AMD EPYC).", "CCSD(T) in a triple-zeta basis, and MP2 in a quadruple-zeta one, in the DFT code (5 atoms): 16 s on 4 vCPUs (AMD EPYC).", "PBE0-D3(BJ) single points of the two unrelaxed fragments, in the DFT code (28 atoms): 45 s on 8 vCPUs (AMD EPYC)."]}